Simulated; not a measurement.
{"formula": "InGa3P4", "space_group": "P-43m", "property": "point defect", "of": {"defect": "Ni on Ga's site"}, "method": {"name": "r²SCAN supercell at one k-point, searched from several starting structures in PBEsol, corrected for its size, and set against HSE06's band edges", "program": "VASP 6.6.1, with our DFT code for the band edges and the permittivity, and pydefect 0.10.1 for the correction", "known_error": "Twenty-nine levels of Ti to Cu, nearly all in tetrahedral semiconductors, were 0.2 eV from measured ones on average, but both in gaps of over 3.5 eV were 0.8 too high; formation energies were 0.5 eV off for Schottky and Frenkel pairs, nearly all in halides, and a like calculation of neutral oxygen vacancies was 0.8 eV off."}, "notes": ["Where Ni has a partly filled d or f shell, its levels are less sure, since r²SCAN misplaces such a shell.", "Only the nearest neighbours are listed, so longer bonds may be left out.", "The remaining notes are on the crystal's structure and ground state.", "The gap in r²SCAN is typically 20 to 30% too narrow, by our tests."], "caution": "Some of these results are doubtful; see the notes after them.", "structure": {"cell": {"a": 5.566}, "sites": [["In", "1a", 0, 0, 0], ["Ga", "3c", 0, 0.5, 0.5], ["P", "4e", 0.2602, 0.2602, 0.2602]], "relaxed_in": "r²SCAN", "starting_structure": "an ordered model of a disordered alloy, made by putting other elements into a structure from the Materials Project or the Crystallography Open Database and relaxing it with the learned potential PET-OMat"}, "values": {"host_band_gap_eV": 2.04, "stable_charges": [0, -1, -2], "transition_levels": [{"charges": "0/-1", "above_valence_band_eV": 0.49, "below_conduction_band_eV": 1.55}, {"charges": "-1/-2", "above_valence_band_eV": 1.51, "below_conduction_band_eV": 0.53}], "formation_energy_with_fermi_level_at_valence_band_top_eV": {"+2": 2.33, "+1": 1.96, "0": 1.86, "-1": 2.35, "-2": 3.87, "-3": 5.99}, "formation_energy_with_fermi_level_in_mid_gap_eV": 1.33, "growth_for_these_energies": {"favours_the_defect": "most", "chemical_potentials_from_elements_at_0_K_eV": {"Ni": -0.66, "Ga": -0.74}, "in_equilibrium_with": ["the phases into which the crystal would decompose, in its place", "solid InP from the Materials Project", "solid Ni₅P₄ from the Materials Project", "solid NiP₂ from the Materials Project"]}, "unpaired_electrons": {"0": 3, "-1": 2, "-2": 1}, "capture_of_a_carrier": {"charge_before": -2, "captures": "hole", "zero_phonon_line_eV": 1.51, "relaxation_energy_eV": 0.2, "mean_phonon_energy_meV": 26, "huang_rhys_factor": 7.6, "classical_barrier_to_nonradiative_capture_eV": 2.15, "emission_peak_if_radiative_eV": 1.31, "emission_width_at_300_K_eV": 0.25}}, "ground_state": {"method": "r²SCAN", "program": "our DFT code", "energy_above_hull_meV_per_atom": 25, "magnetic_order": "none"}, "repeats": [{"of": "the study of a defect", "report": ["With r²SCAN, our DFT code recomputed the charge states that are stable or nearly so, on VASP's structures, with its own PAW files and elemental energies. The conditions of growth, the permittivity and HSE06's shift of the band edges weren't recomputed. Our DFT code's orbitals weren't examined, so VASP's runs decide which states count, and which of them move with a band edge. VASP's values are in brackets. Counting from the valence-band top, it has (0/−1) at 0.50 eV (0.49 eV); (−1/−2) at 1.53 eV (1.51 eV). The defect's formation energy in mid-gap is 1.33 eV (1.33 eV), and its emission peaks at 1.32 eV (1.31 eV). The band is 0.25 eV wide (0.25 eV) at 300 K, but that keeps the phonons' energy from VASP's forces. The light is that of the transition that was picked from VASP's levels, and its relaxation is 0.20 eV (0.20 eV).", "VASP finds no donor level, and the states that our DFT code repeated give none.", "The repeat doesn't remove any doubt that the notes give."], "run_times": {"this_calculation": ["Our DFT code, r²SCAN single point, 7 runs (48 atoms, 1 k-point): from 13 s to 36 s (spin-polarised, charged cell) on 4 vCPUs (AMD EPYC), summing to 2.8 min.", "pydefect, finite-size charge corrections, 5 runs: 2 to 3 s each on 4 vCPUs (Intel Xeon), summing to 11 s.", "Our DFT code, r²SCAN single point with band energies (8 atoms, 108 k-points, bands at 26 k-points): 8 s on 4 vCPUs (AMD EPYC).", "Together these used 13 vCPU-minutes."]}}], "notes_on_the_results": {"notes": ["Charges from +3 to −3 were calculated, in a supercell of 48 atoms whose images lie 9.6 Å apart. There, at one mean-value k-point, away from Γ, VASP relaxed 28 defect structures with PBEsol, and then, with r²SCAN, the best at each charge that the defect held. A relaxation stops, often at its first step in the second functional, once it is predicted to gain under 4 meV more in the first or 8 meV in the second, and that gain is counted. One that runs out of steps may have up to 50 meV left. The size correction (after Kumagai and Oba) uses a static permittivity of 11.9.", "Aligned by the mean electrostatic potential, HSE06's valence-band top lies 0.25 eV below r²SCAN's, and its conduction-band bottom 0.20 eV above r²SCAN's, whose gap is 1.59 eV with the supercell's settings. Unless it is said below, a deep level stays put while those edges move, so its depth changes by that edge's shift.", "No positive state was found to be stable in the gap (though the crossing (+1/0) lies only 0.10 eV inside the valence band).", "At a charge of −1, with two unpaired electrons and 73% of the atoms' spin on one Ni, it has 4 P at 2.27 to 2.31 Å, where Ga had 4 P at 2.38 Å. At a charge of −2, with one unpaired electron and 78% of the atoms' spin on one Ni, it has 4 P at 2.23 Å, where Ga had 4 P at 2.38 Å. At a charge of 0, with three unpaired electrons and 59% of the atoms' spin on one Ni, it has 4 P at 2.26 Å, where Ga had 4 P at 2.38 Å.", "These energies put the crystal 25 meV per atom above its competing phases of other formulas, which is within the functional's error, so it is taken as level with them, which narrows the chemical potentials' range or fixes them.", "At a charge of −2 the defect can capture a hole from the valence-band top, which frees 1.51 eV. The atoms then move, by 2.1 amu^½ Å in mass-weighted distance, and give 0.20 eV to phonons, so the emission peaks at 1.31 eV. Of that relaxation, 0.04 eV is the correction for the cell's size, mostly for the ions' polarisation beyond it. The motion and its forces are only those within the cell. By the forces that set off that motion, the phonons' mean energy is 26 meV, and so the Huang–Rhys factor is 7.6. That makes the band 0.17 eV wide at half its height in the cold, and 0.25 eV at 300 K. The two states' parabolas cross 2.1 eV up, which is the classical barrier to capture without light. Any error in HSE06's gap passes into these energies. Stiff modes rule the phonons' mean energy, so the Huang–Rhys factor is a lower bound. This isn't the light of a transition within Ni's own d or f shells, which wasn't calculated. In our tests in GaN, this method's emission peaks were 0.15 to 0.9 eV too low.", "These numbers aren't settled, and are only for information. With the Fermi level at the valence-band top, the formation energy came out at 3.54 eV at a charge of +3.", "With the Fermi level less than 0.11 eV below the conduction-band bottom its energy is below zero, so it would form until it had pushed the Fermi level back."]}, "run_times": {"this_property": ["Our DFT code, r²SCAN single point (8 atoms, 54 k-points): 6 s on 4 vCPUs (AMD EPYC).", "Our DFT code, HSE06 single point with band energies (8 atoms, 54 k-points, bands at 1 k-point): 13 s on 16 vCPUs (AMD EPYC).", "Our DFT code, r²SCAN single point with band energies (8 atoms, 108 k-points, bands at 4 k-points): 6 s on 4 vCPUs (AMD EPYC).", "Our DFT code, r²SCAN DFPT Γ-point phonons, permittivity and Born charges with their ground state (8 atoms, 5×5×5 k-mesh, 7×7×7 k-mesh for the density and further k-points of its own for the field's response): 20 s on 16 vCPUs (AMD EPYC).", "pydefect, finite-size charge corrections, 33 runs: 2 s each on 4 vCPUs, summing to 66 s.", "Its runs, timed or not, include those on the perfect crystal, and any on an element, but not those behind its hull of competing phases."]}}